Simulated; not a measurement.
{"formula": "Tl2GaCrCl6", "space_group": "P-1", "property": "effective masses", "method": {"name": "r²SCAN+U+rVV10 without spin–orbit coupling or phonons, as the bare bands' conductivity masses, averaged over each edge's carriers at 300 K", "program": "The DFT code and BoltzTraP2 26.3.1"}, "notes": ["A carrier's mass is the harmonic mean over directions.", "The distance to the next band is the least at one k-point, among the states within 0.1 eV of the edge.", "The moments are held in their order, which a real crystal may have lost at 300 K. Another order, even of nearly the same energy, can halve or double a heavy mass.", "These masses can depend strongly on the U, and with the same U two codes differed by a quarter in one of our tests. Real carriers in such a crystal may hop as small polarons, which are left out.", "The remaining notes are on the crystal's structure and ground state.", "In our tests on five chlorides and bromides, the gap in r²SCAN with a U was up to 1.5 eV too narrow.", "r²SCAN+U+rVV10 can choose the wrong magnetic order, or give one to a crystal that really has none."], "caution": "Some of these results are doubtful; see the notes after them.", "values": {"electron_mass_mₑ": 3.6, "electron_masses_by_direction_mₑ": {"at 7° from [1−10]": 1.9, "at 6° from [110]": 3.9, "normal to the ab plane": 35}, "electron_density_of_states_mass_mₑ": 6.6, "effective_density_of_conduction_states_at_300_K_per_cm3": 4.2e+20, "distance_to_the_next_conduction_band_of_its_spin_eV": 0.0, "hole_mass_mₑ": 0.43, "hole_masses_by_direction_mₑ": {"at 11° from a": 0.37, "at 17° from the normal to the ac plane": 0.43, "at 7° from the normal to the ab plane": 0.52}, "hole_density_of_states_mass_mₑ": 0.63, "effective_density_of_valence_states_at_300_K_per_cm3": 1.2e+19, "distance_to_the_next_valence_band_of_its_spin_eV": 0.53}, "structure": {"cell": {"a": 7.06, "b": 7.083, "c": 7.105, "alpha": 61.51, "beta": 61.63, "gamma": 60.48}, "sites": [["Tl", "2i", 0.2468, 0.2531, 0.2575], ["Ga", "1a", 0, 0, 0], ["Cr", "1h", 0.5, 0.5, 0.5], ["Cl", "2i", 0.2387, 0.2981, 0.7103], ["Cl", "2i", 0.2406, 0.782, 0.6804], ["Cl", "2i", 0.3272, 0.7077, 0.2114]], "relaxed_in": "r²SCAN+U+rVV10 (U = 1 eV on Cr)", "starting_structure": "a calculated one from the Alexandria database"}, "ground_state": {"method": "r²SCAN+U+rVV10", "program": "dft", "energy_above_hull_meV_per_atom": 68, "magnetic_order": "antiferromagnetic"}, "notes_on_the_results": {"notes": ["The magnetic cell is twice as large as the crystal's primitive cell. That folds the bands, so the next band can be the same one, brought from another wavevector.", "The remaining notes are on the crystal's structure and ground state.", "The crystal's relaxation began in space group R-3 with 10 atoms in the primitive cell, and didn't keep that symmetry."], "on_the_method": {"known_error": "We have no test on magnets or on bands as narrow as its electrons', whose masses depend strongly on the functional and the U, and whose real carriers often hop as small polarons."}}, "run_times": {"this_property": ["r²SCAN+U+rVV10 single point with band energies, 6 runs (20 atoms, 108 k-points, spin-polarised): from 70 s (bands at 56 k-points) to 2.8 min (bands at 320 k-points) on 16 vCPUs (Intel Xeon), summing to 12 min.", "BoltzTraP2, band interpolation and Boltzmann transport (20 atoms, 8 bands, 666 irreducible k-points): 22 s on 4 vCPUs (AMD EPYC).", "Together these used 3.2 vCPU-hours."]}}